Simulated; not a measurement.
{"property": "capture of carriers at a defect's level", "host": "α-Al₂O₃", "formula": "Al2O3", "space_group": "R-3c", "defect": "Ga on a site of Al next to a vacancy of Al", "symbol": "Ga_Al–v_Al", "level": "(+2/+1)", "method": "Every value is calculated by DFT, and not measured, in our plane-wave PAW DFT code. Each is under its method's name: the screened hybrid HSE06; DD-r²SCAN, which is r²SCAN with a share of 1/ε∞ = 0.322 of unscreened exact exchange; the middle-range hybrid HISS; or plain r²SCAN, whose gap is too narrow. The cell has 190 sites, on r²SCAN's lattice, with one mean-value k-point and smooth cutoffs centred on 510 eV (HSE06 and HISS) and 540 eV (DD-r²SCAN and r²SCAN). Each charge's start came from a search of many sites, shapes and spins in r²SCAN and HSE06, on an earlier build. HSE06 relaxed those starts. To find two states that a downhill path joins, one charge's structure is then given the other charge and relaxed. Each method relaxed both states at those spins, and followed each along the line through the minima, with closed shells kept unpolarised. Lower electronic states were searched for at both minima's structures, and not at the other points. The points take a looser SCF tolerance than the default, which moved a test's energy by under 0.2 meV. Where the carrier leaves its orbital on the defect, the difference of the two curves is extended as a straight line. Levels have Kumagai and Oba's correction (Phys. Rev. B 89, 195205), and count from that method's own band edges. The ions beyond the cell are added, as a second vibration that a point charge displaces, to the relaxation energies, Huang–Rhys factors, light, barriers and cross-sections. Cross-sections follow Alkauskas, Yan and Van de Walle (Phys. Rev. B 90, 075202), on each method's anharmonic curves. All take HSE06's electron–phonon coupling with the bands within 26 meV of the edge, uncorrected for the cell's charge, and a point charge's Sommerfeld factor at HSE06's harmonic mean mass. That analysis is by our own code. There is no spin–orbit coupling, dispersion term, vibrational entropy or narrowing of the gap by vibrations.", "lab_check": {"result": "This kind missed most of the marks that were set before it was compared with measurements. Only its levels passed. The figures are HSE06's, mostly for Si, Ge and GaN, and no gate oxide or silicon nitride was checked.", "levels": "Passed in HSE06 and DD-r²SCAN, and missed in the other two. 55 of 57 were found, and missed by 0.13 eV on average (10% of the gap), and by up to 0.67. DD-r²SCAN's missed by 0.13, HISS's by 0.18 and r²SCAN's by 0.28. Differences within a host missed by 0.14 eV, which is 90% of their mean size, though those over 0.2 eV had the right sign in 93% of pairs. The only three in oxides (Ga₂O₃ and ZnO) were all about 0.4 eV too shallow (34 to 71% of their depth). HSE06's gaps of GaN and AlN are 8% too narrow, and the other hybrids' 5 to 16% too wide. Oxides' gaps may be further off.", "relaxation_energies": "Missed. 20 were too large by 0.17 eV on average (53% of the measured mean), as an offset and not a factor, and the other hybrids' were larger still. In GaN about 0.07 eV of that comes from how the measured ones are defined. Changes within a host were good to 28%, and those over 0.1 eV had the right sign in 96% of pairs. Ten phonon energies were 37% too low, largely as they leave out the ions beyond the cell.", "light": "Missed. All 16 energies were too low, by 0.45 eV on average (17%; DD-r²SCAN's missed by 12% and HISS's by 11%) and by up to 1.3 in ZnO, though changes over 0.2 eV within a host all had the right sign. Ten widths in GaN were within 11% on average, but their order was unreliable.", "cross_sections": "Missed badly. 30 of 44 got a value. The 16 that release under three times their relaxation energy were off by a median factor of 10, and by up to 10⁵. The other 14 were off by a median factor of about 6,000, and by up to 10¹⁰ or more, nearly all too low, as were all 7 at attractive centres.", "barriers": "Missed. The cross-sections' own had a value for only 11, which missed by 0.02 eV on average, or as much as their size. Of the 16 classical barriers on the curves, 8 were under 0.1 eV, and the rest were 0.12 to 2.3 eV. So a high barrier or a small cross-section here doesn't show that the real capture is slow."}, "known_error": "A random sample, of 69 levels of 25 defects, was repeated in HSE06 in a cell about twice as large, at one k-point. In gaps over 2 eV the levels moved by 0.3% of the gap on average, the relaxation energies by 1.5% of their mean and the barriers by 5% of theirs. In narrower gaps those were 1.3%, 7% and 27%, the last mostly in a few cases. Cross-sections typically moved under twofold, but at worst by over 10⁵ (in Ge). By the later, fuller set of those repeats, about one in nine distances between the minima, and one in seven Huang–Rhys factors, moved by 10% or more. Searching 26 crossings in all coordinates changed their barriers by about 20% of their mean, and lowered 5 by over 0.1 eV. In a small cell, VASP's HSE06 repeated 172 sums of the two relaxation energies to 0.3% of their mean in the wider gaps, and to 0.5% in the narrower. In one more it ended in another electronic state, and was 55% higher. A barrier that rests on an extended curve is rough. Searching 61 defects again, with three times the random moves, found a lower state at 7 of their 183 stable charges (4%).", "definitions": "Q is the mass-weighted distance along the straight line from the higher charge's minimum (x = 0) to the lower's (x = 1). A charge's relaxation energy is its energy at the other's structure above its own minimum. Its phonon energy is from the cell's curvature along Q about that minimum, and its Huang–Rhys factor counts the phonons in its relaxation. A barrier on the curves is the least classical energy at which the two states meet, with the carrier at its band's edge. Tunnelling or a crossing off the line can make a real activation energy far lower, and a repulsive centre's field adds to it. Marcus's is (released − λ)²/4λ, for the mean relaxation energy λ, where the two are within twofold. A capture is inverted if it releases more than the final charge's relaxation energy. Light's energies are vertical ones, between the level and that band's edge. They're given where they lie in the gap and both charges keep the carrier on the defect, and don't show that it glows. A width is at half height, for a Gaussian. It takes one vibration along the line for all those in the cell, and so is narrower than they would give wherever soft and stiff ones both take part. A cross-section is for direct capture by many phonons alone, into one final structure, and is the coefficient over √(3kT/m), with the density-of-states mass. It leaves out capture through excited or hydrogen-like states, other vibrations, Auger capture and light, so a real one can be far larger. The carrier is taken to be in its band, though many oxides trap holes by themselves. A host's atom between the sites, with an empty site beside it, has sometimes just swung aside by about 1 Å, with its bonds whole. A small v is a vacancy.", "notes_with_values_in_HSE06_unless_they_name_another_method": ["Some of these results are doubtful; see the notes after them."], "band_gap_eV": {"HSE06": 8.11, "DD-r²SCAN": 10.15, "HISS": 9.45, "r²SCAN": 7.15}, "level_above_valence_band_eV": {"HSE06": 0.64, "DD-r²SCAN": 1.72, "HISS": 1.18, "r²SCAN": -0.09}, "distance_between_the_minima_u½Å": {"HSE06": 1.4, "DD-r²SCAN": 1.54, "HISS": 1.54, "r²SCAN": 1.06}, "longest_move_of_an_atom_Å": {"HSE06": 0.15, "DD-r²SCAN": 0.17, "HISS": 0.17, "r²SCAN": 0.09}, "part_of_each_relaxation_energy_from_ions_beyond_the_cell_eV": 0.39, "states": [{"charge": 2, "net_spin_μB": 5, "structure_in_HSE06": "One Ga lies on a 6-fold site of Al, with 6 O at 1.83 to 2.16 Å. A 6-fold site of Al is empty, 2.72 Å from the Ga.", "relaxation_is_a_rough_one_from_an_extended_curve_in": "r²SCAN", "relaxation_energy_eV": {"HSE06": 1.11, "DD-r²SCAN": 1.5, "HISS": 1.51, "r²SCAN": 0.59}, "phonon_energy_meV": {"HSE06": 59, "DD-r²SCAN": 63, "HISS": 63, "r²SCAN": 42}, "Huang_Rhys_factor": {"HSE06": 16.0, "DD-r²SCAN": 21.0, "HISS": 21.0, "r²SCAN": 8.3}}, {"charge": 1, "net_spin_μB": 4, "structure_in_HSE06": "One Ga lies on a 6-fold site of Al, with 6 O at 1.83 to 2.16 Å. A 6-fold site of Al is empty, 2.71 Å from the Ga.", "relaxation_energy_eV": {"HSE06": 0.9, "DD-r²SCAN": 1.35, "HISS": 1.35, "r²SCAN": 0.62}, "phonon_energy_meV": {"HSE06": 57, "DD-r²SCAN": 65, "HISS": 65, "r²SCAN": 44}, "Huang_Rhys_factor": {"HSE06": 12.0, "DD-r²SCAN": 18.0, "HISS": 18.0, "r²SCAN": 8.8}}], "electron_capture": {"reaction": "Ga_Al–v_Al(+2) + e⁻ → Ga_Al–v_Al(+1)", "centre": "attractive", "energy_released_eV": {"HSE06": 7.47, "DD-r²SCAN": 8.43, "HISS": 8.26, "r²SCAN": 7.24}, "barrier_rests_on_an_extended_curve_in": "DD-r²SCAN, HISS and r²SCAN", "barrier_on_the_curves_eV": {"HSE06": "not found, as the level stops moving", "DD-r²SCAN": "over 2.5", "HISS": "over 2.5", "r²SCAN": "over 2.5"}, "Marcus's_barrier_eV": {"HSE06": "over 2.5", "DD-r²SCAN": "over 2.5", "HISS": "over 2.5", "r²SCAN": "over 2.5"}, "emitted_light_eV": {"HSE06": 6.58, "DD-r²SCAN": 7.08, "HISS": 6.91, "r²SCAN": 6.62}, "its_width_at_0_K_eV": {"HSE06": 0.54, "r²SCAN": 0.53}, "absorbed_light_that_frees_the_carrier_eV": {"DD-r²SCAN": 9.93}, "doubts_on_the_cross_section": "An attractive centre often captures much faster through its hydrogen-like states.", "direct_multiphonon_cross_section_at_300_K_cm²": {"DD-r²SCAN": "under 1e-24", "HISS": "under 1e-24", "r²SCAN": "under 1e-24"}, "in_HSE06": {"coupling_eV_per_u½Å": 0.011, "coupling_taken_at": "Ga_Al–v_Al(+1)", "Sommerfeld_factor_at_300_K": 20.0}}, "hole_capture": {"reaction": "Ga_Al–v_Al(+1) + h⁺ → Ga_Al–v_Al(+2)", "centre": "repulsive", "energy_released_eV": {"HSE06": 0.64, "DD-r²SCAN": 1.72, "HISS": 1.18, "r²SCAN": -0.09}, "barrier_rests_on_an_extended_curve_in": "DD-r²SCAN", "barrier_on_the_curves_eV": {"HSE06": 0.06, "DD-r²SCAN": 0.01, "HISS": 0.02, "r²SCAN": 0.2}, "Marcus's_barrier_eV": {"HSE06": 0.03, "DD-r²SCAN": 0.02, "HISS": 0.01, "r²SCAN": 0.2}, "emitted_light_eV": {"DD-r²SCAN": 0.22}, "absorbed_light_that_frees_the_carrier_eV": {"HSE06": 1.54, "DD-r²SCAN": 3.07, "HISS": 2.54, "r²SCAN": 0.53}, "direct_multiphonon_cross_section_at_300_K_cm²": {"HSE06": 1.3e-18, "DD-r²SCAN": 6.1e-18, "HISS": 4.1e-18, "r²SCAN": 2.1e-21}, "its_range_among_the_hybrids_in_decades": 0.7, "in_HSE06": {"coupling_eV_per_u½Å": 0.032, "coupling_taken_at": "Ga_Al–v_Al(+2)", "Sommerfeld_factor_at_300_K": 0.0013, "coefficient_at_300_K_cm³_per_s": 1.1e-11, "cross_section_cm²": {"150 K": 1.7e-19, "450 K": 3.7e-18}, "its_activation_energy_near_300_K_eV": 0.07}}, "agreement_between_methods": {"the_level_lies": {"in the gap's lower half": "HSE06, DD-r²SCAN and HISS", "outside the gap": "r²SCAN"}, "the_lower_barrier_on_the_curves_is": {"the hole's": "DD-r²SCAN, HISS and r²SCAN"}, "the_electron's_capture_is": {"inverted": "HSE06, DD-r²SCAN, HISS and r²SCAN"}, "the_hole's_capture_is": {"not inverted": "HSE06, HISS and r²SCAN", "inverted": "DD-r²SCAN"}, "range_of_λ_among_the_hybrids_as_percent_of_its_mean": 33}, "atoms_in_HSE06": {"orbital_that_takes_the_carrier": "By Löwdin's projections at x = 0.5 and one k-point, which can make like atoms differ, it has 49% on O6 (mostly p) and 9% on O11 (mostly p), and 4% on the half of the atoms that is furthest from the defect.", "bonds_and_near_distances_that_change_most_Å_from_+2_to_+1": ["Al2–O13 1.886 → 2.009", "O6–O4 3.164 → 3.050", "O6–Al1 1.955 → 1.842", "Al2–O6 1.884 → 1.797", "Al1–O12 1.818 → 1.903", "Al4–O11 1.917 → 1.834", "O6–O7 3.227 → 3.147", "O6–O1 3.983 → 3.909", "O6–Al3 1.965 → 1.905"], "shortest_distances_between_a_vacancy's_neighbours_Å": ["O–O 2.56 → 2.57 (2.53 in the perfect crystal)", "O–O 2.64 → 2.64 (2.53 in the perfect crystal)", "O–O 2.76 → 2.74 (2.53 in the perfect crystal)", "O–O 2.84 → 2.77 (2.62 in the perfect crystal)", "O–O 2.86 → 2.87 (2.73 in the perfect crystal)", "O–O 2.88 → 2.88 (2.62 in the perfect crystal)"], "columns": "atom | place at x = 0, in Å from the defect's middle | move to x = 1, in Å | moments at x = 0 and 1, in μB | Bader charges likewise", "nearest_atoms": ["Ga1 | 1.17 0.63 0.31 | -0.01 0.00 -0.01 | 0.01 0.01 | 2.05 2.05", "O1 | 0.23 -0.71 1.14 | 0.01 0.00 0.01 | 0.08 0.05 | -1.51 -1.53", "O2 | 2.92 0.62 1.04 | 0.00 0.00 0.00 | 0.00 0.00 | -1.61 -1.61", "O3 | 0.45 2.25 1.03 | 0.00 0.00 0.00 | 0.01 0.01 | -1.61 -1.61", "O4 | -0.19 0.91 -1.20 | -0.01 0.00 0.00 | 0.76 0.75 | -0.97 -0.97", "O5 | 1.95 -0.53 -1.16 | 0.00 0.00 0.00 | 0.00 0.00 | -1.64 -1.65", "O6 | -3.01 -0.52 -1.15 | 0.11 0.03 0.01 | 0.76 0.11 | -1.03 -1.61", "O7 | -0.33 -2.32 -1.16 | 0.00 0.01 -0.01 | 0.73 0.74 | -1.05 -1.04", "O8 | 1.89 2.02 -1.18 | 0.01 0.00 0.00 | 0.12 0.10 | -1.58 -1.59", "O9 | -2.00 0.70 1.20 | 0.00 -0.01 -0.01 | 0.74 0.75 | -1.04 -1.04", "O10 | -1.94 -2.06 1.23 | -0.01 0.01 -0.02 | 0.69 0.71 | -1.09 -1.07", "Al1 | -3.59 0.79 0.18 | 0.03 -0.09 -0.08 | 0.03 0.01 | 2.59 2.59", "Al2 | -3.58 -2.08 -2.04 | 0.05 0.11 0.09 | 0.02 0.00 | 2.59 2.59", "Al3 | -3.57 0.76 -2.54 | 0.02 -0.04 0.07 | 0.01 0.00 | 2.59 2.58", "O11 | -4.98 0.71 -1.15 | -0.06 0.05 0.00 | 0.12 0.01 | -1.63 -1.72", "O12 | -4.29 2.25 1.02 | 0.02 -0.03 -0.01 | 0.01 0.01 | -1.72 -1.71", "O13 | -4.28 -3.28 -3.32 | 0.02 0.01 0.02 | 0.00 0.00 | -1.73 -1.72", "Al4 | -5.93 2.13 -2.01 | 0.01 -0.01 0.01 | 0.01 0.00 | 2.59 2.59"]}, "curves_in_HSE06": {"columns": "x | Q in u½Å | the cell's energy in eV above its own minimum, of Ga_Al–v_Al(+2) | of Ga_Al–v_Al(+1). Brackets mark a point that the curve leaves out, as one charge's electrons are changing their state there or before it, and a dash one that wasn't obtained.", "points": ["-1.74 | -2.44 | 2.600 | 3.781", "-1.28 | -1.80 | 1.403 | 2.433", "-0.84 | -1.18 | 0.604 | 1.494", "-0.42 | -0.58 | 0.145 | 0.881", "0.00 | 0.00 | 0.000 | 0.502", "0.25 | 0.35 | 0.051 | 0.321", "0.50 | 0.70 | 0.200 | 0.162", "0.75 | 1.05 | 0.435 | 0.045", "1.00 | 1.40 | 0.719 | 0.000", "1.45 | 2.04 | (1.157) | 0.170", "1.84 | 2.58 | – | 0.614", "2.25 | 3.15 | – | 1.409", "2.67 | 3.75 | – | 2.609"]}, "repeats": {"HSE06_in_80_sites_at_one_k_point": {"level_above_valence_band_eV": 0.55, "distance_u½Å": 1.34, "relaxation_energies_eV": [1.14, 0.94], "barriers_eV": {"electron": "not found, as the level stops moving", "hole": 0.08}, "sum_of_that_cell's_own_two_relaxation_energies_at_those_structures_eV": {"HSE06 in our DFT code": 1.029, "HSE06 in VASP 6.6.1, at 600 eV": 1.008, "the RPA on HSE06's orbitals, in our DFT code, for which one k-point is rough, above all in a narrow gap": 0.884}}, "HSE06_in_380_sites_at_one_k_point": {"level_above_valence_band_eV": 0.63, "distance_u½Å": 1.44, "relaxation_energies_eV": [1.07, 0.88], "barriers_eV": {"electron": "over 2.5", "hole": 0.05}, "cross_sections_at_300_K_cm²": {"electron": "under 1e-24", "hole": 3.7e-18}}, "hole's_barrier_in_HSE06_by_a_search_in_all_coordinates_eV": "0.05"}, "host_crystal": {"primitive_cell_Å": ["-4.7596 0.0000 0.0000", "2.3798 -4.1219 0.0000", "-2.3798 1.3740 4.3321"], "supercell_matrix": [[-2, -3, -1], [0, 2, -1], [3, 0, -1]], "nearest_image_Å": 12.7, "means_over_directions_in_r²SCAN": {"optical_permittivity": 3.1, "static_permittivity": 10.1, "mean_longitudinal_optical_phonon_meV": 108}, "masses_of_one_band_and_valley_in_HSE06": {"electron": {"density_of_states": 0.38, "harmonic_mean": 0.38}, "hole": {"density_of_states": 2.1, "harmonic_mean": 0.9}}}, "notes_on_the_results": {"notes_with_values_in_HSE06_unless_they_name_another_method": ["The search for starts, in HSE06 or r²SCAN, met a state well under its own lowest Ga_Al–v_Al(+2), at this charge or another, in which the host had rearranged further or another defect had formed. That state wasn't taken as a start.", "In the search for starts Ga_Al–v_Al(+2) had another spin within 0.1 eV, so its spin is undecided.", "This Ga_Al–v_Al(+1) lies 0.09 eV above the lowest that was found at that charge, and so is metastable. The level between the two charges' lowest states is at 0.55 eV from the valence band's edge.", "The search for starts, in HSE06 or r²SCAN, met a state a little under its own lowest Ga_Al–v_Al(+1), at this charge or another, in which the host had rearranged further or another defect had formed. That state wasn't taken as a start.", "In the search for starts this pair at +2 and +1 lay above its separated parts at every Fermi level, so there it isn't bound, and would last only while they can't move.", "In HSE06 the level stops moving along the line before it reaches the conduction band. An excited state, which an extended curve may follow, or other motions could still take it there, so this doesn't show that electrons are captured slowly.", "In HSE06 the carrier moves to other atoms on the way to the conduction band, and the curves follow it. Its first orbital might still reach the band.", "In DD-r²SCAN and HISS the carrier changes its orbital on the defect between the minima. The curves keep to one orbital, so barriers beyond that change are less sure.", "In r²SCAN the level lies outside the gap, so one of the two charges would give up its carrier to a band."]}, "run_times": ["HSE06 relaxation and search for lower electronic states in our DFT code, 4 runs (189 atoms): 28 to 36 s each on one H100.", "HSE06 in our DFT code: both charges' relaxations, the points of both curves, and the searches for lower electronic states, 3 runs (79 to 379 atoms): 93 to 591 s each on one H100.", "HSE06 relaxation of the perfect supercell, and band edges in the primitive cell, in our DFT code, 3 runs (80 to 380 atoms): 9 to 22 s each on one H200.", "HSE06 electron–phonon couplings with the band edges in our DFT code, 2 runs (189 to 379 atoms): 155 to 539 s each on one H100.", "DD-r²SCAN in our DFT code: both charges' relaxations, the points of both curves, and the searches for lower electronic states (189 atoms): 262 s on one H100.", "DD-r²SCAN relaxation of the perfect supercell, and band edges in the primitive cell, in our DFT code (190 atoms): 14 s on one H200.", "HISS in our DFT code: both charges' relaxations, the points of both curves, and the searches for lower electronic states (189 atoms): 229 s on one H100.", "HISS relaxation of the perfect supercell, and band edges in the primitive cell, in our DFT code (190 atoms): 28 s on one H200.", "r²SCAN in our DFT code: both charges' relaxations, the points of both curves, and the searches for lower electronic states (189 atoms): 1,111 s on 32 vCPUs (AMD EPYC 9755).", "r²SCAN relaxation of the perfect supercell, and band edges in the primitive cell, in our DFT code (190 atoms): 12 s on 32 vCPUs (AMD EPYC).", "HSE06 search for the two states' crossing in all coordinates, in our DFT code (189 atoms): 279 s on one H100.", "two points in the RPA on HSE06's orbitals in our DFT code, in the small cell, 2 runs (79 atoms): 124 to 126 s each on one H100."]}